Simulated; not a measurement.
{"formula": "BaNb(PO4)2", "space_group": "C2/m", "property": "relaxed structure and formation energy", "method": {"name": "r²SCAN", "program": "dft", "known_error": "On oxides and halides in our tests, it missed measured formation enthalpies by 0.07 eV per atom and volumes by 1% on average. Its competing phases and elements may have used one too. Put on one zero, their energies agreed within 0.13 meV per atom in nine of ten, but about one magnetic run in fifty ended in another state."}, "notes": ["A learned potential took the relaxation's first steps, and DFT finished it. No distortion of lower symmetry was looked for, except any that an order of spins or orbitals brings, so the crystal may be unstable against one.", "The hull is built from a list of measured and predicted phases of these elements, in the same method. Most of those were relaxed by a learned potential and then loosely by DFT, which in a few left the potential's cell as it was.", "In our tests the cohesive energies of 22 transition metals missed by 0.4 eV per atom on average, and a compound carries its elements' errors in proportion.", "A label such as O1 counts that element's sites, in the structure's order.", "The formation energy is relative to bcc Ba, bcc Nb, black P (measured enthalpies usually start from red P or else from white P, which lies higher) and O₂ molecules.", "Our list of phases has no other structure of this formula, so none was compared.", "Its gap is called direct or indirect in the zone of the magnetic cell, which is twice as large as the crystal's primitive cell and folds its bands.", "r²SCAN can choose the wrong magnetic order, or give one to a crystal that really has none."], "caution": "Some of these results are doubtful; see the notes after them.", "structure": {"cell": {"a": 8.402, "b": 5.304, "c": 7.913, "beta": 95.05}, "sites": [["Ba", "2a", 0, 0, 0], ["Nb", "2c", 0, 0, 0.5], ["P", "4i", 0.3668, 0, 0.7167], ["O", "4i", 0.2285, 0, 0.5732], ["O", "4i", 0.3106, 0, 0.8927], ["O", "8j", 0.0331, 0.2607, 0.3081]], "relaxed_in": "r²SCAN", "before_relaxation": {"source": "a calculated one, made by putting other elements into a structure from the Materials Project or the Crystallography Open Database and relaxing it with the learned potential PET-OMat", "space_group": "C2/m", "cell": {"a": 8.62, "b": 5.36, "c": 8.002, "beta": 94.03}, "sites": [["Ba", "2a", 0, 0, 0], ["Nb", "2c", 0, 0, 0.5], ["P", "4i", 0.3618, 0, 0.7188], ["O", "4i", 0.2223, 0, 0.583], ["O", "4i", 0.3112, 0, 0.8972], ["O", "8j", 0.0398, 0.2621, 0.3106]]}}, "values": {"formation_energy_eV_per_atom": -2.803, "energy_above_hull_meV_per_atom": 13, "cohesive_energy_eV_per_atom": 5.97, "band_gap_eV": 0.92, "gap_is_direct": false, "least_direct_gap_eV": 0.99, "density_g_per_cm3": 3.97, "volume_Å3_per_atom": 14.64, "magnetic_order": "antiferromagnetic", "kind_of_order_is_decided_in_this_method": true, "net_moment_μB_per_formula_unit": 0.0, "dimensions_of_bonding": 3, "is_polar": false, "nearest_neighbours_Å": {"P–O": 1.51, "Nb–O": 1.96, "Ba–O": 2.8}, "neighbours": {"Ba": "10 O (4 at 2.80, 2 at 2.81 and 4 at 3.17 Å)", "Nb": "6 O (2 at 1.96 and 4 at 2.09 Å) [NbO₆ octahedron, angles 83 to 97°]", "P": "4 O (1 at 1.51, 2 at 1.54 and 1 at 1.55 Å)", "O1": "1 P at 1.55 Å and 1 Nb at 1.96 Å (P–O–Nb 150°)", "O2": "1 P at 1.51 Å and 3 Ba (1 at 2.81 and 2 at 3.17 Å)", "O3": "1 P at 1.54 Å, 1 Nb at 2.09 Å (P–O–Nb 138°) and 1 Ba at 2.80 Å"}, "shortest_distances_of_other_pairs_Å": {"Ba–Nb": 3.96}, "lowest_mixture_of_other_formulas": [{"formula": "NbO(PO4)", "space_group": "P2_1/c", "share_of_atoms": 0.525, "formation_energy_eV_per_atom": -2.694, "structure_is_from": "the Materials Project"}, {"formula": "Ba2P2O7", "space_group": "Pnma", "share_of_atoms": 0.458, "formation_energy_eV_per_atom": -3.018, "structure_is_from": "the Materials Project"}, {"formula": "NbP", "space_group": "I4_1md", "share_of_atoms": 0.017, "formation_energy_eV_per_atom": -1.107, "structure_is_from": "the Materials Project"}], "energy_above_that_mixture_meV_per_atom": 13}, "notes_on_the_results": {"notes": ["Through its 10 O, Ba shares edges with 6 Ba, 2 Nb and 4 P, and corners with 2 P. Through its 6 O, Nb shares edges with 2 Ba, and corners with 6 P. Through its 4 O, P shares edges with 2 Ba, and corners with 1 Ba and 3 Nb.", "Without a U, the gap in r²SCAN of a compound with moments on an open d shell can be several times too narrow."]}, "run_times": {"relaxation_and_ground_state": ["The learned potential PET-MAD, first guess at the structure, which DFT may not use (12 atoms): 9 s on 4 vCPUs (Intel Xeon).", "r²SCAN single point, 6 runs (12 atoms): from 13 s (48 k-points, spin-polarised) to 19 s (120 k-points, spin-polarised, light settings) on 4 vCPUs (AMD EPYC), summing to 88 s.", "r²SCAN single point, 8 runs (spin-polarised): from 8 s (24 atoms, 60 k-points, light settings) to 27 s (24 atoms, 120 k-points) on 16 vCPUs (AMD EPYC), summing to 1.9 min.", "r²SCAN relaxation (12 atoms, 108 k-points, spin-polarised, 8 steps): 19 s on 16 vCPUs (AMD EPYC).", "r²SCAN single point with band energies, 3 runs (24 atoms, 120 k-points, spin-polarised): from 26 s (bands at 15 k-points) to 66 s (bands at 215 k-points) on 16 vCPUs (AMD EPYC), summing to 2.1 min.", "Together these used 76 vCPU-minutes."]}}